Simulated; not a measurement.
{"formula": "Mg3IrZn8", "space_group": "R3m", "property": "relaxed structure and formation energy", "method": {"name": "r²SCAN", "program": "dft", "known_error": "On alloys and other crystals with few anions or none in our tests, it missed measured formation enthalpies by 0.05 eV per atom and volumes by 1.5% on average. Its competing phases and elements may have used any of our builds. Put on one zero, their energies agreed within 0.13 meV per atom in nine of ten, but about one magnetic run in fifty ended in another state."}, "notes": ["A learned potential took the relaxation's first steps, and DFT finished it. No distortion of lower symmetry was looked for, except any that an order of spins or orbitals brings, so the crystal may be unstable against one.", "The values with spin–orbit coupling rest on a further run, with no atom moved. All the others leave it out.", "The hull is built from a list of measured and predicted phases of these elements, in the same method. Most of those were relaxed by a learned potential and then loosely by DFT, which in a few left the potential's cell as it was.", "In our tests the cohesive energies of 22 transition metals missed by 0.4 eV per atom on average, and a compound carries its elements' errors in proportion.", "The states at the Fermi level are averaged over about 0.1 eV.", "A label such as Mg1 counts that element's sites, in the structure's order.", "The formation energy is relative to hcp Mg, fcc Ir and hcp Zn.", "Our list of phases has no other structure of this formula, so none was compared."], "structure": {"cell": {"a": 5.017, "c": 24.67}, "sites": [["Mg", "3a", 0, 0, 0], ["Mg", "3a", 0, 0, 0.1295], ["Mg", "3a", 0, 0, 0.513], ["Ir", "3a", 0, 0, 0.63], ["Zn", "3a", 0, 0, 0.3169], ["Zn", "3a", 0, 0, 0.8165], ["Zn", "9b", 0.1664, 0.8336, 0.9027], ["Zn", "9b", 0.1689, 0.8311, 0.3978]], "relaxed_in": "r²SCAN", "before_relaxation": {"source": "a calculated one from the Alexandria database", "space_group": "R3m", "cell": {"a": 5.086, "c": 24.98}, "sites": [["Mg", "3a", 0, 0, 0], ["Mg", "3a", 0, 0, 0.1297], ["Mg", "3a", 0, 0, 0.5135], ["Ir", "3a", 0, 0, 0.6308], ["Zn", "3a", 0, 0, 0.317], ["Zn", "3a", 0, 0, 0.8167], ["Zn", "9b", 0.1664, 0.8336, 0.9027], ["Zn", "9b", 0.1687, 0.8313, 0.3979]]}}, "values": {"formation_energy_eV_per_atom": -0.183, "energy_above_hull_meV_per_atom": 58, "cohesive_energy_eV_per_atom": 2.19, "band_gap_eV": 0.0, "states_at_fermi_level_per_eV_per_atom": 0.22, "unenhanced_sommerfeld_coefficient_mJ_per_K2_per_mol_of_atoms": 0.52, "density_g_per_cm3": 7.3, "volume_Å3_per_atom": 14.94, "magnetic_order": "none", "formation_energy_with_spin_orbit_eV_per_atom": -0.181, "band_gap_with_spin_orbit_eV": 0.0, "states_at_fermi_level_with_spin_orbit_per_eV_per_atom": 0.23, "dimensions_of_bonding": 3, "is_polar": true, "nearest_neighbours_Å": {"Zn–Zn": 2.47, "Mg–Zn": 2.8, "Ir–Zn": 2.87}, "neighbours": {"Mg1": "12 Zn (3 at 2.80, 3 at 2.92 and 6 at 2.97 Å), 3 Ir at 3.03 Å and 1 Mg at 3.19 Å", "Mg2": "12 Zn (3 at 2.94, 6 at 2.98 and 3 at 3.00 Å) and 4 Mg (3 at 3.15 and 1 at 3.19 Å)", "Mg3": "12 Zn (6 at 2.87, 3 at 2.99 and 3 at 3.20 Å), 1 Ir at 2.89 Å and 3 Mg at 3.15 Å", "Ir": "12 Zn (3 at 2.87, 6 at 2.92 and 3 at 2.94 Å) and 4 Mg (1 at 2.89 and 3 at 3.03 Å)", "Zn1": "6 Zn (3 at 2.47 and 3 at 2.48 Å), 3 Mg at 2.92 Å and 3 Ir at 2.94 Å [icosahedron]", "Zn2": "6 Zn (3 at 2.55 and 3 at 2.57 Å) and 6 Mg (3 at 2.94 and 3 at 2.99 Å) [icosahedron]", "Zn3": "6 Zn (1 at 2.47, 4 at 2.51 and 1 at 2.57 Å), 4 Mg (1 at 2.80, 2 at 2.87 and 1 at 3.00 Å) and 2 Ir at 2.92 Å [icosahedron]", "Zn4": "6 Zn (3 at 2.48, 2 at 2.54 and 1 at 2.55 Å), 1 Ir at 2.87 Å and 5 Mg (2 at 2.97, 2 at 2.98 and 1 at 3.20 Å) [icosahedron]"}, "lowest_mixture_of_other_formulas": [{"formula": "Mg2IrZn3", "space_group": "R-3m", "share_of_atoms": 0.393, "formation_energy_eV_per_atom": -0.386, "structure_is_from": "Alexandria"}, {"formula": "MgZn2", "space_group": "P6_3/mmc", "share_of_atoms": 0.357, "formation_energy_eV_per_atom": -0.165, "structure_is_from": "the Materials Project"}, {"formula": "IrZn13", "space_group": "C2/m", "share_of_atoms": 0.25, "formation_energy_eV_per_atom": -0.122, "structure_is_by_analogy": true}], "energy_above_that_mixture_meV_per_atom": 58}, "notes_on_the_results": {"notes": ["No lower state came from starting with parallel or opposed spins."]}, "run_times": {"relaxation_and_ground_state": ["The learned potential PET-MAD, first guess at the structure, which DFT may not use (12 atoms): 12 s on 4 vCPUs (AMD EPYC).", "r²SCAN single point, 7 runs (12 atoms): from 13 s (256 k-points, light settings) to 47 s (196 k-points, spin-polarised, light settings) on 4 vCPUs (Intel Xeon), summing to 3.2 min.", "r²SCAN single point, 3 runs (24 atoms, spin-polarised, light settings): from 14 s (98 k-points) to 50 s (128 k-points) on 16 vCPUs (Intel Xeon), summing to 99 s.", "r²SCAN relaxation (12 atoms, 256 k-points, 5 steps): 22 s on 16 vCPUs (Intel Xeon).", "r²SCAN single point with band energies (12 atoms, 256 k-points, bands at 150 k-points): 27 s on 16 vCPUs (Intel Xeon).", "r²SCAN single point with density of states (12 atoms, 108 k-points, 864-point k-mesh for the density of states): 13 s on 16 vCPUs (Intel Xeon).", "r²SCAN+SOC single point with density of states (12 atoms, 108 k-points, 864-point k-mesh for the density of states): 41 s on 16 vCPUs (Intel Xeon).", "Together these used 68 vCPU-minutes."]}}